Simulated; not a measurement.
{"material": "Al on Ga₂AsP(001)", "family": "semiconductors under one contact", "design": {"semiconductor": "Ga2AsP", "face": "(001)", "contact": "Al"}, "name": "Al on Ga₂AsP(001)", "semiconductor": "Ga2AsP", "semiconductor_face": "(001)", "contact": "Al", "contact_structure": "fcc", "contact_space_group": "Fm-3m", "spin": "none, so any magnetic order is left out", "terminating_element": null, "segregated_element": null, "method": "Periodic cells of alternating semiconductor and contact, each with two interfaces and its own orientation of the contact, which takes the strain. The learned potential PET-MAD chose each cell's endings and arrangement. Our DFT code then relaxed all but the semiconductor's middle in r²SCAN (PAW, 480 eV). A barrier joins r²SCAN's Fermi level to the bulk's HSE06 band edges through the electrostatic potential in that middle, with spin–orbit coupling in the valence edge. It and the interface energy are means of the cell's two interfaces. The interface energy is against the bulk semiconductor and the strained contact, whose strain energy is the learned potential's, at the chemical potentials given, which are in the middle of any range that is left free, and against the pure element for any added atoms. That with no reservoir has each cell at the potentials that favour it least, of those that the two crystals allow with the difference between the two mixed elements held as given. A relaxation has settled once its forces are under 0.12 eV/Å and the next step promises under 0.03 eV, or once they are under 0.35 eV/Å and two steps have gained under 0.03 eV.", "check_against_measurements": {"summary": "The calculated electron barriers were compared with 84 published values, for cleanly laid metals and a few silicides on 16 semiconductors, and their difference between two semiconductors under one contact was 0.42 eV off (root mean square), or 0.38 eV without two partly finished cases. Diamond, SiC, GaN and ZnO were then set aside, as their barriers had been 0.6 to 1.2 eV off in separate checks of changing the contact, and on the other eleven it was 0.30 eV off, against 0.58 eV for predicting none, with barriers that were 0.16 eV too low on average, and nearly 0.4 eV on ZnS, ZnTe and CdTe. The difference between two contacts on one III–V crystal was worse than predicting none, and so was that between two nitrides or other such compounds on Si or Ge. On Ge, counting a later comparison, six of the seven contacts that were calculated under 0.35 eV measure 0.49 to 0.60. The ordered alloys, InAs, GaSb, AlSb, AlP, BP, BAs, BeTe, CdSe, the polar faces of CdS, compound contacts on any of these but Si and Ge, hole barriers, interface energies and the effect of changing the face are unchecked.", "properties": {"electron barrier": {"bar": "missed, with an error in a change of 0.42 eV, against a bar of 0.40 and 1.50 for predicting no change, once two partly finished cases are counted", "least_change_taken_as_resolved": "0.45 eV"}}, "failed": {"a barrier's change between two contacts on one III–V crystal": "an error in a change of 0.22 eV, against a bar of 0.40 and 0.17 for predicting no change", "a barrier's change between two nitrides or other such compounds on Si or Ge": "an error in a change of 0.36 eV, against a bar of 0.40 and 0.26 for predicting no change"}}, "notes": ["arsenic's chemical potential is against its layers as r²SCAN relaxed them, which lie much further apart than in grey arsenic", "every interface is clean and at 0 K; the search lets the outer 3 to 4 Å of each crystal mix, which for a reactive metal can take up most or all of the contact, as that may be only 11 Å thick", "the search is short and can miss the lowest arrangement, and the barriers have no image lowering or band bending", "the k-mesh is shifted to leave out the zone's centre, so states at a band's very edge aren't sampled; a negative barrier means that the Fermi level lies in the band, and its size is rough", "VASP supplied the band edges' small steps from the k-mesh to the true extrema, and the spin–orbit shift", "the two mixed elements' chemical potentials differ as the energies of formation of GaAs and GaP do, or as nearly as the contact allows", "Ga₂AsP is an ordered crystal, which stands for the alloy with equal parts"], "caution": "Some of these results are doubtful; see the notes after them.", "electron_barrier_eV": 1.1, "hole_barrier_eV": 0.7, "hse06_band_gap_eV": 1.81, "interface_energy_J_per_m2": null, "interface_energy_with_no_reservoir_J_per_m2": null, "values_are": "means over the cells", "cells_without_a_result": 0, "barrier_standard_error_eV": 0.07, "barrier_standard_error_is": "from the 0.14 eV by which such a contact's cells usually scatter", "chemical_potentials_against_the_elements_eV": {"Ga": -0.44, "As": -0.44, "P": -0.59, "Al": 0.0}, "cells": [{"contact_face": "(100)", "contact_strains_percent": [-1.6, -1.6], "area_angstrom2": 61.8, "formula": "Al48As22Ga36P20", "electron_barrier_eV": 1.08, "hole_barrier_eV": 0.73, "interface_energy_J_per_m2": null, "k_mesh": [4, 4, 1], "largest_force_eV_per_angstrom": 0.072, "relaxation_settled": true, "thickest_mixed_layer_angstrom": 1.5, "contact_atoms": 48, "contact_atoms_over_3.6_angstrom_from_the_semiconductors": 31, "structure_from_the_learned_potential": {"lattice_angstrom": [[7.861, 0.0, 0.0], [0.0, 7.861, 0.0], [-0.023, -1.96, 41.048]], "species": ["Al", "Al", "Al", "Al", "Al", "Al", "Al", "As", "As", "Al", "Al", "Al", "Al", "Al", "P", "P", "P", "P", "Ga", "Ga", "Ga", "Ga", "As", "As", "As", "As", "Ga", "Ga", "Ga", "Ga", "P", "P", "P", "P", "Ga", "Ga", "Ga", "Ga", "As", "As", "As", "As", "Ga", "Ga", "Ga", "Ga", "P", "P", "P", "P", "Ga", "Ga", "Ga", "Ga", "As", "As", "As", "As", "Ga", "Ga", "Ga", "Ga", "P", "P", "P", "P", "Ga", "Ga", "Ga", "Ga", "As", "As", "As", "As", "Ga", "Ga", "Ga", "Ga", "P", "P", "P", "P", "Ga", "Ga", "Ga", "Ga", "As", "As", "As", "As", "Al", "Al", "Al", "Al", "Al", "Al", "Al", "Al", "Al", "Al", "Al", "Al", "Al", "Al", "Al", "Al", "Al", "Al", "Al", "Al", "Al", "Al", "Al", "Al", "Al", "Al", "Al", "Al", "Al", "Al", "Al", "Al", "Al", "Al", "Al", "Al"], "cartesian_positions_angstrom": [[1.991, 1.966, -17.097], [3.999, -0.002, -16.901], [7.823, 0.015, -16.874], [3.998, 3.93, -16.901], [7.823, 3.921, -16.868], [5.986, 5.9, -16.758], [1.887, 5.9, -16.76], [0.003, 1.965, -15.255], [3.938, 1.96, -15.268], [3.93, 5.89, -15.054], [6.466, 5.89, -13.98], [1.394, 5.89, -13.98], [5.907, 1.96, -13.758], [1.961, 1.961, -13.753], [5.927, 3.981, -12.55], [5.927, 7.8, -12.549], [1.934, 7.8, -12.545], [1.937, 3.984, -12.548], [3.929, 3.976, -11.21], [3.928, 7.812, -11.208], [0.003, 3.915, -11.146], [0.001, 0.012, -11.144], [3.931, 1.963, -9.801], [-0.002, 5.893, -9.73], [3.932, 5.893, -9.727], [-0.0, 1.963, -9.707], [1.985, 1.964, -8.31], [5.876, 1.964, -8.31], [1.96, 5.895, -8.295], [5.9, 5.895, -8.293], [5.889, 0.002, -6.957], [5.889, 3.926, -6.956], [1.971, 7.862, -6.958], [1.971, 3.926, -6.957], [0.0, 0.0, -5.61], [7.861, 3.931, -5.61], [3.93, 7.862, -5.61], [3.93, 3.931, -5.61], [0.0, 1.965, -4.171], [0.0, 5.896, -4.171], [3.93, 1.965, -4.171], [3.93, 5.896, -4.171], [5.896, 1.965, -2.731], [5.896, 5.896, -2.731], [1.965, 1.965, -2.731], [1.965, 5.896, -2.731], [5.896, 0.0, -1.39], [5.896, 3.931, -1.39], [1.965, 7.862, -1.39], [1.965, 3.931, -1.39], [0.0, 0.0, -0.048], [7.861, 3.931, -0.048], [3.93, 7.862, -0.048], [3.93, 3.931, -0.048], [0.0, 1.965, 1.39], [0.0, 5.896, 1.39], [3.93, 1.965, 1.39], [3.93, 5.896, 1.39], [5.896, 1.965, 2.83], [5.896, 5.896, 2.83], [1.965, 1.965, 2.83], [1.965, 5.896, 2.83], [5.896, 0.0, 4.172], [5.896, 3.931, 4.172], [1.965, 7.862, 4.172], [1.965, 3.931, 4.172], [0.0, 0.0, 5.513], [7.861, 3.931, 5.513], [3.93, 7.862, 5.513], [3.93, 3.931, 5.513], [-0.001, 1.965, 6.955], [-0.001, 5.895, 6.955], [3.93, 1.965, 6.955], [3.93, 5.895, 6.955], [5.895, 5.897, 8.387], [5.895, 1.966, 8.387], [1.965, 5.896, 8.387], [1.964, 1.966, 8.387], [5.895, 7.862, 9.739], [5.895, 3.931, 9.739], [1.964, 7.862, 9.738], [1.964, 3.931, 9.74], [-0.0, 7.864, 11.08], [3.929, 0.003, 11.08], [3.93, 3.933, 11.081], [-0.001, 3.933, 11.082], [-0.002, 5.899, 12.545], [3.929, 5.899, 12.544], [-0.002, 1.967, 12.545], [3.929, 1.967, 12.544], [5.893, 5.896, 14.05], [1.963, 5.891, 14.049], [5.893, 1.955, 14.05], [1.963, 1.961, 14.049], [5.89, 3.929, 15.926], [5.888, 7.859, 15.937], [1.961, 7.859, 15.932], [1.958, 3.929, 15.931], [3.924, 5.894, 16.088], [7.856, 1.964, 16.087], [3.924, 1.965, 16.088], [7.856, 5.896, 16.087], [7.856, 7.866, 18.009], [5.89, 5.893, 18.086], [7.853, 3.935, 18.008], [5.889, 1.977, 18.087], [3.924, 7.866, 18.015], [1.958, 5.911, 18.092], [3.926, 3.934, 18.008], [1.959, 1.96, 18.092], [5.899, 7.865, 20.081], [3.926, 5.897, 20.096], [5.885, 3.934, 20.107], [3.926, 1.97, 20.098], [1.952, 7.866, 20.138], [7.854, 5.891, 20.098], [1.966, 3.934, 20.057], [7.854, 1.978, 20.098], [3.979, 7.865, 22.079], [1.962, 5.861, 22.201], [3.922, 3.936, 22.113], [1.962, 2.014, 22.205], [7.802, 7.869, 22.096], [5.889, 5.916, 22.203], [7.86, 3.935, 22.084], [5.888, 1.957, 22.207]]}, "structure_relaxed_in_r2scan": {"lattice_angstrom": [[7.861, 0.0, 0.0], [0.0, 7.861, 0.0], [-0.019, -1.962, 41.144]], "species": ["Al", "Al", "Al", "Al", "Al", "Al", "Al", "As", "As", "Al", "Al", "Al", "Al", "Al", "P", "P", "P", "P", "Ga", "Ga", "Ga", "Ga", "As", "As", "As", "As", "Ga", "Ga", "Ga", "Ga", "P", "P", "P", "P", "Ga", "Ga", "Ga", "Ga", "As", "As", "As", "As", "Ga", "Ga", "Ga", "Ga", "P", "P", "P", "P", "Ga", "Ga", "Ga", "Ga", "As", "As", "As", "As", "Ga", "Ga", "Ga", "Ga", "P", "P", "P", "P", "Ga", "Ga", "Ga", "Ga", "As", "As", "As", "As", "Ga", "Ga", "Ga", "Ga", "P", "P", "P", "P", "Ga", "Ga", "Ga", "Ga", "As", "As", "As", "As", "Al", "Al", "Al", "Al", "Al", "Al", "Al", "Al", "Al", "Al", "Al", "Al", "Al", "Al", "Al", "Al", "Al", "Al", "Al", "Al", "Al", "Al", "Al", "Al", "Al", "Al", "Al", "Al", "Al", "Al", "Al", "Al", "Al", "Al", "Al", "Al"], "cartesian_positions_angstrom": [[1.989, 1.965, -17.089], [4.004, 0.002, -16.942], [7.816, 0.005, -16.896], [4.004, 3.929, -16.942], [7.816, 3.924, -16.897], [5.996, 5.896, -16.773], [1.855, 5.896, -16.776], [0.005, 1.965, -15.271], [3.925, 1.965, -15.271], [3.934, 5.895, -15.142], [6.468, 5.895, -13.968], [1.401, 5.895, -13.952], [5.906, 1.964, -13.762], [1.957, 1.964, -13.754], [5.929, 3.984, -12.552], [5.928, 7.806, -12.552], [1.936, 7.806, -12.538], [1.936, 3.984, -12.539], [3.932, 3.97, -11.218], [3.931, 7.82, -11.218], [0.002, 3.909, -11.148], [0.001, 0.02, -11.148], [3.932, 1.964, -9.796], [-0.004, 5.895, -9.733], [3.934, 5.895, -9.734], [-0.0, 1.965, -9.7], [1.989, 1.964, -8.305], [5.873, 1.965, -8.304], [1.962, 5.895, -8.297], [5.898, 5.896, -8.291], [5.89, 0.002, -6.954], [5.89, 3.927, -6.954], [1.971, 7.862, -6.956], [1.971, 3.928, -6.956], [0.0, 0.0, -5.61], [7.861, 3.931, -5.61], [3.93, 7.862, -5.61], [3.93, 3.931, -5.61], [0.0, 1.965, -4.171], [0.0, 5.896, -4.171], [3.93, 1.965, -4.171], [3.93, 5.896, -4.171], [5.896, 1.965, -2.731], [5.896, 5.896, -2.731], [1.965, 1.965, -2.731], [1.965, 5.896, -2.731], [5.896, 0.0, -1.39], [5.896, 3.931, -1.39], [1.965, 7.862, -1.39], [1.965, 3.931, -1.39], [0.0, 0.0, -0.048], [7.861, 3.931, -0.048], [3.93, 7.862, -0.048], [3.93, 3.931, -0.048], [0.0, 1.965, 1.39], [0.0, 5.896, 1.39], [3.93, 1.965, 1.39], [3.93, 5.896, 1.39], [5.896, 1.965, 2.83], [5.896, 5.896, 2.83], [1.965, 1.965, 2.83], [1.965, 5.896, 2.83], [5.896, 0.0, 4.172], [5.896, 3.931, 4.172], [1.965, 7.862, 4.172], [1.965, 3.931, 4.172], [0.0, 0.0, 5.513], [7.861, 3.931, 5.513], [3.93, 7.862, 5.513], [3.93, 3.931, 5.513], [-0.001, 1.966, 6.951], [-0.001, 5.896, 6.951], [3.93, 1.965, 6.951], [3.93, 5.896, 6.951], [5.894, 5.897, 8.391], [5.894, 1.966, 8.391], [1.964, 5.897, 8.388], [1.964, 1.966, 8.388], [5.896, 7.862, 9.73], [5.891, 3.932, 9.731], [1.962, 7.862, 9.729], [1.963, 3.932, 9.727], [-0.0, 7.863, 11.076], [3.928, 0.002, 11.069], [3.924, 3.932, 11.073], [-0.0, 3.932, 11.068], [-0.004, 5.894, 12.536], [3.925, 5.901, 12.535], [-0.004, 1.971, 12.536], [3.925, 1.963, 12.534], [5.889, 5.878, 14.042], [1.96, 5.872, 14.046], [5.89, 1.986, 14.041], [1.96, 1.991, 14.045], [5.89, 3.933, 15.949], [5.872, 7.863, 15.927], [1.966, 7.863, 15.97], [1.96, 3.932, 15.95], [3.93, 5.892, 16.073], [7.842, 1.963, 16.076], [3.93, 1.973, 16.072], [7.842, 5.902, 16.076], [7.852, 7.863, 18.078], [5.883, 5.892, 18.111], [7.855, 3.932, 18.036], [5.884, 1.972, 18.11], [3.932, 7.863, 18.101], [1.971, 5.896, 18.123], [3.925, 3.932, 18.029], [1.971, 1.968, 18.123], [5.898, 7.864, 20.098], [3.93, 5.896, 20.081], [5.875, 3.934, 20.081], [3.93, 1.972, 20.08], [1.957, 7.864, 20.148], [7.853, 5.886, 20.073], [1.976, 3.933, 20.046], [7.853, 1.981, 20.073], [3.976, 7.865, 22.114], [1.964, 5.859, 22.243], [3.933, 3.934, 22.141], [1.964, 2.009, 22.243], [7.81, 7.865, 22.15], [5.885, 5.918, 22.228], [7.842, 3.934, 22.127], [5.885, 1.95, 22.228]]}}, {"contact_face": "(110)", "contact_strains_percent": [4.4, -1.6], "area_angstrom2": 46.3, "formula": "Al36As18Ga27P15", "electron_barrier_eV": 1.04, "hole_barrier_eV": 0.77, "interface_energy_J_per_m2": null, "k_mesh": [6, 4, 1], "largest_force_eV_per_angstrom": 0.046, "relaxation_settled": true, "thickest_mixed_layer_angstrom": 1.5, "contact_atoms": 36, "contact_atoms_over_3.6_angstrom_from_the_semiconductors": 23, "structure_from_the_learned_potential": {"lattice_angstrom": [[3.93, 3.931, 0.0], [-7.861, 3.931, 0.0], [2.243, 1.555, 42.413]], "species": ["Al", "Al", "Al", "Al", "Al", "Al", "Al", "Al", "Al", "As", "As", "Al", "Al", "Al", "P", "P", "P", "Ga", "Ga", "Ga", "As", "As", "As", "Ga", "Ga", "Ga", "P", "P", "P", "Ga", "Ga", "Ga", "As", "As", "As", "Ga", "Ga", "Ga", "P", "P", "P", "Ga", "Ga", "Ga", "As", "As", "As", "Ga", "Ga", "Ga", "P", "P", "P", "Ga", "Ga", "Ga", "As", "As", "As", "Ga", "Ga", "Ga", "P", "P", "P", "Ga", "Ga", "Ga", "As", "As", "As", "Al", "Al", "Al", "As", "Al", "Al", "Al", "Al", "Al", "Al", "Al", "Al", "Al", "Al", "Al", "Al", "Al", "Al", "Al", "Al", "Al", "Al", "Al", "Al", "Al"], "cartesian_positions_angstrom": [[-4.765, 2.642, -18.665], [0.293, 1.816, -18.549], [2.184, 3.787, -18.523], [-2.709, 4.567, -18.517], [-3.092, 7.432, -17.16], [-0.214, 4.213, -17.159], [-2.149, 2.246, -17.103], [-4.423, 3.96, -16.432], [0.134, 1.88, -15.826], [-3.968, 6.045, -15.286], [-0.059, 5.789, -15.18], [-1.832, 1.908, -13.987], [1.853, 2.041, -13.896], [-2.053, 5.867, -13.785], [-5.898, 3.966, -12.553], [-1.961, 3.858, -12.551], [1.972, 3.958, -12.514], [-3.931, 3.911, -11.177], [-0.004, 3.94, -11.173], [-7.853, 3.934, -11.165], [-3.919, 5.887, -9.751], [0.002, 1.971, -9.741], [-0.012, 5.892, -9.733], [-5.89, 5.893, -8.307], [-1.965, 1.965, -8.302], [-1.97, 5.895, -8.291], [-5.896, 3.932, -6.957], [1.966, 3.927, -6.961], [-1.967, 3.927, -6.956], [-3.93, 3.931, -5.61], [0.0, 0.0, -5.61], [0.0, 3.931, -5.61], [-3.93, 5.896, -4.171], [0.0, 1.965, -4.171], [0.0, 5.896, -4.171], [-5.896, 5.896, -2.731], [-1.965, 1.965, -2.731], [-1.965, 5.896, -2.731], [-5.896, 3.931, -1.39], [1.965, 3.931, -1.39], [-1.965, 3.931, -1.39], [-3.93, 3.931, -0.048], [0.0, 0.0, -0.048], [0.0, 3.931, -0.048], [-3.93, 5.896, 1.39], [0.0, 1.965, 1.39], [0.0, 5.896, 1.39], [-5.896, 5.896, 2.83], [-1.965, 1.965, 2.83], [-1.965, 5.896, 2.83], [-5.896, 3.931, 4.172], [1.965, 3.931, 4.172], [-1.965, 3.931, 4.172], [-3.93, 3.931, 5.513], [0.0, 0.0, 5.513], [0.0, 3.931, 5.513], [-3.937, 5.897, 6.948], [0.009, 1.962, 6.955], [-0.006, 5.897, 6.949], [-1.965, 1.958, 8.375], [-1.977, 5.906, 8.381], [-5.887, 5.896, 8.403], [-1.965, 3.93, 9.706], [1.96, 3.938, 9.742], [-5.893, 3.924, 9.751], [-0.027, 3.941, 11.067], [-3.902, 3.901, 11.073], [-0.004, 0.031, 11.096], [-3.943, 5.883, 12.477], [-0.049, 2.023, 12.57], [0.064, 5.862, 12.572], [-1.966, 5.905, 13.885], [1.96, 2.054, 13.943], [-1.952, 1.759, 14.128], [-6.23, 3.948, 15.316], [-2.266, 4.069, 15.619], [3.099, 3.634, 15.724], [-1.97, 1.801, 16.872], [-4.613, 4.944, 16.886], [0.027, 3.811, 17.001], [0.448, 1.291, 18.219], [-4.345, 2.293, 18.343], [2.475, 3.227, 18.298], [-2.385, 4.296, 18.299], [0.048, 3.776, 19.746], [-2.916, 6.721, 19.642], [-1.93, 1.836, 19.681], [-4.897, 4.73, 19.642], [-4.397, 2.3, 21.126], [0.526, 1.315, 21.051], [-2.458, 4.285, 21.061], [2.498, 3.258, 21.055], [-4.952, 4.759, 22.525], [0.062, 3.765, 22.496], [-2.944, 6.739, 22.511], [-1.917, 1.806, 22.42]]}, "structure_relaxed_in_r2scan": {"lattice_angstrom": [[3.93, 3.931, 0.0], [-7.861, 3.931, 0.0], [2.224, 1.462, 42.393]], "species": ["Al", "Al", "Al", "Al", "Al", "Al", "Al", "Al", "Al", "As", "As", "Al", "Al", "Al", "P", "P", "P", "Ga", "Ga", "Ga", "As", "As", "As", "Ga", "Ga", "Ga", "P", "P", "P", "Ga", "Ga", "Ga", "As", "As", "As", "Ga", "Ga", "Ga", "P", "P", "P", "Ga", "Ga", "Ga", "As", "As", "As", "Ga", "Ga", "Ga", "P", "P", "P", "Ga", "Ga", "Ga", "As", "As", "As", "Ga", "Ga", "Ga", "P", "P", "P", "Ga", "Ga", "Ga", "As", "As", "As", "Al", "Al", "Al", "As", "Al", "Al", "Al", "Al", "Al", "Al", "Al", "Al", "Al", "Al", "Al", "Al", "Al", "Al", "Al", "Al", "Al", "Al", "Al", "Al", "Al"], "cartesian_positions_angstrom": [[-4.739, 2.712, -18.654], [0.295, 1.822, -18.542], [2.208, 3.788, -18.503], [-2.691, 4.606, -18.474], [-3.074, 7.407, -17.156], [-0.215, 4.213, -17.151], [-2.156, 2.248, -17.095], [-4.399, 3.953, -16.392], [0.129, 1.844, -15.82], [-3.959, 6.045, -15.269], [-0.091, 5.766, -15.15], [-1.861, 1.913, -13.988], [1.858, 2.023, -13.896], [-2.071, 5.864, -13.75], [-5.905, 3.966, -12.533], [-1.967, 3.848, -12.54], [1.973, 3.951, -12.527], [-3.937, 3.902, -11.183], [-0.002, 3.941, -11.188], [-7.859, 3.93, -11.172], [-3.923, 5.882, -9.75], [0.001, 1.97, -9.742], [-0.013, 5.887, -9.728], [-5.892, 5.891, -8.307], [-1.964, 1.964, -8.303], [-1.973, 5.892, -8.292], [-5.896, 3.93, -6.955], [1.968, 3.927, -6.958], [-1.968, 3.927, -6.953], [-3.93, 3.931, -5.61], [0.0, 0.0, -5.61], [0.0, 3.931, -5.61], [-3.93, 5.896, -4.171], [0.0, 1.965, -4.171], [0.0, 5.896, -4.171], [-5.896, 5.896, -2.731], [-1.965, 1.965, -2.731], [-1.965, 5.896, -2.731], [-5.896, 3.931, -1.39], [1.965, 3.931, -1.39], [-1.965, 3.931, -1.39], [-3.93, 3.931, -0.048], [0.0, 0.0, -0.048], [0.0, 3.931, -0.048], [-3.93, 5.896, 1.39], [0.0, 1.965, 1.39], [0.0, 5.896, 1.39], [-5.896, 5.896, 2.83], [-1.965, 1.965, 2.83], [-1.965, 5.896, 2.83], [-5.896, 3.931, 4.172], [1.965, 3.931, 4.172], [-1.965, 3.931, 4.172], [-3.93, 3.931, 5.513], [0.0, 0.0, 5.513], [0.0, 3.931, 5.513], [-3.931, 5.898, 6.948], [0.013, 1.964, 6.955], [0.0, 5.899, 6.95], [-1.96, 1.961, 8.382], [-1.97, 5.908, 8.387], [-5.881, 5.899, 8.405], [-1.954, 3.934, 9.711], [1.967, 3.941, 9.743], [-5.887, 3.93, 9.75], [-0.014, 3.941, 11.077], [-3.898, 3.908, 11.067], [0.004, 0.039, 11.096], [-3.923, 5.891, 12.459], [-0.03, 2.023, 12.58], [0.086, 5.877, 12.564], [-1.945, 5.895, 13.879], [1.997, 2.026, 13.941], [-1.942, 1.826, 14.147], [-6.232, 3.939, 15.28], [-2.296, 4.1, 15.647], [3.125, 3.654, 15.725], [-1.956, 1.815, 16.894], [-4.653, 4.985, 16.852], [0.024, 3.816, 16.995], [0.465, 1.319, 18.21], [-4.366, 2.282, 18.306], [2.465, 3.274, 18.302], [-2.43, 4.284, 18.313], [0.019, 3.78, 19.738], [-2.928, 6.703, 19.631], [-1.937, 1.818, 19.673], [-4.931, 4.744, 19.586], [-4.424, 2.285, 21.13], [0.527, 1.287, 21.047], [-2.479, 4.255, 21.077], [2.494, 3.218, 21.05], [-4.954, 4.725, 22.502], [0.063, 3.731, 22.494], [-2.945, 6.697, 22.494], [-1.913, 1.772, 22.447]]}}, {"contact_face": "(100)", "contact_strains_percent": [-1.6, -1.6], "area_angstrom2": 77.2, "formula": "Al60As25Ga45P27", "electron_barrier_eV": 1.18, "hole_barrier_eV": 0.63, "interface_energy_J_per_m2": null, "k_mesh": [4, 4, 1], "largest_force_eV_per_angstrom": 0.049, "relaxation_settled": true, "thickest_mixed_layer_angstrom": 1.0, "contact_atoms": 60, "contact_atoms_over_3.6_angstrom_from_the_semiconductors": 42, "structure_from_the_learned_potential": {"lattice_angstrom": [[-7.861, 3.931, 0.0], [-3.93, -7.861, 0.0], [-3.018, 0.758, 40.798]], "species": ["Al", "Al", "Al", "Al", "Al", "Al", "Al", "Al", "Al", "Al", "P", "Al", "Al", "Al", "Al", "Al", "P", "P", "P", "P", "P", "Ga", "Ga", "Ga", "Ga", "Ga", "As", "As", "As", "As", "As", "Ga", "Ga", "Ga", "Ga", "Ga", "P", "P", "P", "P", "P", "Ga", "Ga", "Ga", "Ga", "Ga", "As", "As", "As", "As", "As", "Ga", "Ga", "Ga", "Ga", "Ga", "P", "P", "P", "P", "P", "Ga", "Ga", "Ga", "Ga", "Ga", "As", "As", "As", "As", "As", "Ga", "Ga", "Ga", "Ga", "Ga", "P", "P", "P", "P", "P", "Ga", "Ga", "Ga", "Ga", "Ga", "As", "As", "As", "As", "As", "Ga", "Ga", "Ga", "Ga", "Ga", "P", "P", "P", "P", "P", "Ga", "Ga", "Ga", "Ga", "Ga", "As", "As", "As", "As", "As", "Al", "Al", "Al", "Al", "Al", "P", "Al", "Al", "Al", "Al", "Al", "Al", "Al", "Al", "Al", "Al", "Al", "Al", "Al", "Al", "Al", "Al", "Al", "Al", "Al", "Al", "Al", "Al", "Al", "Al", "Al", "Al", "Al", "Al", "Al", "Al", "Al", "Al", "Al", "Al", "Al", "Al", "Al", "Al", "Al", "Al"], "cartesian_positions_angstrom": [[-7.11, 3.384, -16.45], [-7.528, 0.404, -16.4], [-5.505, -5.419, -16.312], [-2.516, -2.972, -16.328], [-4.792, 0.096, -16.291], [-2.131, -0.26, -16.288], [-5.207, -2.608, -16.269], [-10.627, -1.803, -16.263], [-7.916, -2.309, -16.16], [-8.239, -5.047, -16.179], [-7.535, 1.968, -14.67], [-6.4, -1.972, -13.91], [-6.558, -5.876, -13.936], [-9.33, -1.975, -13.894], [-1.902, -1.956, -13.896], [-5.422, 1.97, -13.663], [-5.962, -3.944, -12.598], [-2.042, 0.042, -12.594], [-9.819, -0.019, -12.569], [-5.853, -0.082, -12.505], [-9.755, -3.858, -12.477], [-3.966, -3.968, -11.253], [-3.951, -7.818, -11.242], [-7.854, 0.022, -11.176], [-3.923, -0.081, -11.132], [-7.825, -3.902, -11.105], [-7.865, 2.004, -9.776], [-3.952, -5.892, -9.761], [-3.934, 1.938, -9.74], [-3.92, -2.039, -9.732], [-7.845, -1.93, -9.705], [-5.901, 1.976, -8.316], [-9.835, -1.961, -8.312], [-1.952, -1.981, -8.308], [-5.906, -5.906, -8.301], [-5.884, -1.963, -8.283], [-9.83, -3.927, -6.962], [-1.963, -3.936, -6.954], [-5.897, -3.939, -6.953], [-5.893, 0.01, -6.957], [-1.964, -0.012, -6.96], [-7.861, -3.931, -5.61], [-7.861, 0.0, -5.61], [-3.93, -3.931, -5.61], [-3.93, 0.0, -5.61], [0.0, 0.0, -5.61], [-7.861, -1.965, -4.171], [-7.861, 1.965, -4.171], [-3.93, -1.965, -4.171], [-3.93, 1.965, -4.171], [-3.93, -5.896, -4.171], [-9.826, -1.965, -2.731], [-1.965, -1.965, -2.731], [-5.896, -1.965, -2.731], [-5.896, 1.965, -2.731], [-5.896, -5.896, -2.731], [-9.826, -3.931, -1.39], [-1.965, -3.931, -1.39], [-5.896, -3.931, -1.39], [-5.896, 0.0, -1.39], [-1.965, 0.0, -1.39], [-7.861, -3.931, -0.048], [-7.861, 0.0, -0.048], [-3.93, -3.931, -0.048], [-3.93, 0.0, -0.048], [0.0, 0.0, -0.048], [-7.861, -1.965, 1.39], [-7.861, 1.965, 1.39], [-3.93, -1.965, 1.39], [-3.93, 1.965, 1.39], [-3.93, -5.896, 1.39], [-9.826, -1.965, 2.83], [-1.965, -1.965, 2.83], [-5.896, -1.965, 2.83], [-5.896, 1.965, 2.83], [-5.896, -5.896, 2.83], [-9.826, -3.931, 4.172], [-1.965, -3.931, 4.172], [-5.896, -3.931, 4.172], [-5.896, 0.0, 4.172], [-1.965, 0.0, 4.172], [-7.861, -3.931, 5.513], [-7.861, 0.0, 5.513], [-3.93, -3.931, 5.513], [-3.93, 0.0, 5.513], [0.0, 0.0, 5.513], [-7.869, -1.966, 6.954], [-7.847, 1.963, 6.952], [-3.936, -1.964, 6.948], [-3.924, 1.968, 6.958], [-3.934, -5.899, 6.949], [-1.96, -1.971, 8.369], [-5.903, -1.95, 8.386], [-9.839, -1.978, 8.39], [-5.888, -5.891, 8.398], [-5.883, 1.97, 8.401], [-1.926, -0.015, 9.709], [-2.033, -3.941, 9.721], [-5.914, 0.004, 9.738], [-5.887, -3.908, 9.75], [-9.785, -3.925, 9.766], [-3.896, -0.034, 11.022], [-7.94, -0.014, 11.027], [-11.757, -3.927, 11.088], [-7.813, -3.904, 11.139], [-3.963, -3.895, 11.149], [-3.856, 1.906, 12.472], [-7.937, 1.918, 12.488], [-3.945, -5.892, 12.57], [-7.802, -1.887, 12.582], [-3.926, -1.905, 12.603], [-5.89, 1.48, 13.747], [-9.802, -2.018, 13.979], [-5.9, -6.405, 13.979], [-1.946, -1.454, 14.014], [-5.861, -1.298, 14.02], [-9.867, -4.256, 14.733], [-5.113, 0.39, 16.256], [-2.377, 0.063, 16.258], [-5.806, -5.087, 16.335], [-2.684, -2.647, 16.343], [-8.195, -1.77, 16.354], [-7.838, 0.892, 16.346], [-3.055, -5.33, 16.388], [-5.489, -2.356, 16.396], [-7.516, 3.617, 16.463], [-8.476, -4.654, 16.538], [-1.176, -1.485, 18.408], [-6.24, 2.041, 18.394], [-3.462, 1.613, 18.393], [-4.676, -6.584, 18.361], [-9.381, -0.282, 18.397], [-6.621, -0.682, 18.376], [-3.898, -1.104, 18.358], [-9.773, -3.025, 18.397], [-7.007, -3.418, 18.402], [-4.276, -3.848, 18.396], [-7.819, 0.868, 20.431], [-5.066, 0.476, 20.437], [-2.286, 0.105, 20.432], [-7.393, 3.616, 20.429], [-8.2, -1.883, 20.428], [-5.437, -2.271, 20.448], [-2.703, -2.647, 20.444], [-8.59, -4.63, 20.429], [-5.849, -5.015, 20.438], [-3.101, -5.414, 20.441], [-6.645, -0.688, 22.466], [-3.895, -1.08, 22.47], [-1.107, -1.482, 22.472], [-6.245, 2.071, 22.482], [-7.02, -3.447, 22.487], [-4.278, -3.852, 22.512], [-9.376, -0.351, 22.462], [-3.509, 1.681, 22.477], [-4.61, -6.566, 22.479], [-9.76, -3.065, 22.52]]}, "structure_relaxed_in_r2scan": {"lattice_angstrom": [[-7.861, 3.931, 0.0], [-3.93, -7.861, 0.0], [-3.035, 0.681, 40.755]], "species": ["Al", "Al", "Al", "Al", "Al", "Al", "Al", "Al", "Al", "Al", "P", "Al", "Al", "Al", "Al", "Al", "P", "P", "P", "P", "P", "Ga", "Ga", "Ga", "Ga", "Ga", "As", "As", "As", "As", "As", "Ga", "Ga", "Ga", "Ga", "Ga", "P", "P", "P", "P", "P", "Ga", "Ga", "Ga", "Ga", "Ga", "As", "As", "As", "As", "As", "Ga", "Ga", "Ga", "Ga", "Ga", "P", "P", "P", "P", "P", "Ga", "Ga", "Ga", "Ga", "Ga", "As", "As", "As", "As", "As", "Ga", "Ga", "Ga", "Ga", "Ga", "P", "P", "P", "P", "P", "Ga", "Ga", "Ga", "Ga", "Ga", "As", "As", "As", "As", "As", "Ga", "Ga", "Ga", "Ga", "Ga", "P", "P", "P", "P", "P", "Ga", "Ga", "Ga", "Ga", "Ga", "As", "As", "As", "As", "As", "Al", "Al", "Al", "Al", "Al", "P", "Al", "Al", "Al", "Al", "Al", "Al", "Al", "Al", "Al", "Al", "Al", "Al", "Al", "Al", "Al", "Al", "Al", "Al", "Al", "Al", "Al", "Al", "Al", "Al", "Al", "Al", "Al", "Al", "Al", "Al", "Al", "Al", "Al", "Al", "Al", "Al", "Al", "Al", "Al", "Al"], "cartesian_positions_angstrom": [[-7.082, 3.426, -16.413], [-7.518, 0.452, -16.414], [-5.503, -5.373, -16.292], [-2.532, -2.911, -16.322], [-4.744, 0.144, -16.325], [-2.075, -0.215, -16.32], [-5.224, -2.584, -16.271], [-10.648, -1.742, -16.235], [-7.941, -2.245, -16.143], [-8.22, -4.971, -16.141], [-7.531, 1.984, -14.667], [-6.416, -2.001, -13.884], [-6.546, -5.907, -13.917], [-9.341, -1.985, -13.85], [-1.895, -1.976, -13.88], [-5.416, 1.937, -13.664], [-5.968, -3.969, -12.583], [-2.042, 0.015, -12.583], [-9.821, -0.024, -12.554], [-5.862, -0.101, -12.494], [-9.759, -3.889, -12.472], [-3.966, -3.976, -11.246], [-3.95, -7.831, -11.241], [-7.856, 0.024, -11.175], [-3.927, -0.102, -11.131], [-7.834, -3.909, -11.096], [-7.865, 2.0, -9.764], [-3.95, -5.902, -9.757], [-3.936, 1.926, -9.738], [-3.924, -2.05, -9.72], [-7.85, -1.932, -9.701], [-5.901, 1.969, -8.307], [-9.837, -1.966, -8.304], [-1.953, -1.985, -8.299], [-5.905, -5.911, -8.298], [-5.888, -1.967, -8.276], [-9.829, -3.931, -6.958], [-1.963, -3.939, -6.95], [-5.898, -3.942, -6.951], [-5.894, 0.007, -6.952], [-1.966, -0.013, -6.956], [-7.861, -3.931, -5.61], [-7.861, 0.0, -5.61], [-3.93, -3.931, -5.61], [-3.93, 0.0, -5.61], [0.0, 0.0, -5.61], [-7.861, -1.965, -4.171], [-7.861, 1.965, -4.171], [-3.93, -1.965, -4.171], [-3.93, 1.965, -4.171], [-3.93, -5.896, -4.171], [-9.826, -1.965, -2.731], [-1.965, -1.965, -2.731], [-5.896, -1.965, -2.731], [-5.896, 1.965, -2.731], [-5.896, -5.896, -2.731], [-9.826, -3.931, -1.39], [-1.965, -3.931, -1.39], [-5.896, -3.931, -1.39], [-5.896, 0.0, -1.39], [-1.965, 0.0, -1.39], [-7.861, -3.931, -0.048], [-7.861, 0.0, -0.048], [-3.93, -3.931, -0.048], [-3.93, 0.0, -0.048], [0.0, 0.0, -0.048], [-7.861, -1.965, 1.39], [-7.861, 1.965, 1.39], [-3.93, -1.965, 1.39], [-3.93, 1.965, 1.39], [-3.93, -5.896, 1.39], [-9.826, -1.965, 2.83], [-1.965, -1.965, 2.83], [-5.896, -1.965, 2.83], [-5.896, 1.965, 2.83], [-5.896, -5.896, 2.83], [-9.826, -3.931, 4.172], [-1.965, -3.931, 4.172], [-5.896, -3.931, 4.172], [-5.896, 0.0, 4.172], [-1.965, 0.0, 4.172], [-7.861, -3.931, 5.513], [-7.861, 0.0, 5.513], [-3.93, -3.931, 5.513], [-3.93, 0.0, 5.513], [0.0, 0.0, 5.513], [-7.872, -1.962, 6.954], [-7.851, 1.966, 6.954], [-3.939, -1.962, 6.951], [-3.926, 1.97, 6.958], [-3.938, -5.897, 6.95], [-1.964, -1.965, 8.377], [-5.908, -1.946, 8.392], [-9.843, -1.97, 8.394], [-5.894, -5.884, 8.405], [-5.886, 1.974, 8.405], [-1.936, -0.005, 9.714], [-2.039, -3.93, 9.723], [-5.92, 0.01, 9.742], [-5.896, -3.9, 9.753], [-9.786, -3.918, 9.76], [-3.906, -0.025, 11.031], [-7.949, -0.001, 11.029], [-11.754, -3.914, 11.076], [-7.822, -3.902, 11.139], [-3.973, -3.877, 11.144], [-3.879, 1.915, 12.488], [-7.954, 1.947, 12.48], [-3.952, -5.875, 12.551], [-7.825, -1.882, 12.586], [-3.954, -1.892, 12.625], [-5.926, 1.506, 13.768], [-9.825, -1.989, 13.978], [-5.898, -6.37, 13.973], [-1.958, -1.453, 14.024], [-5.911, -1.272, 14.042], [-9.86, -4.214, 14.718], [-5.053, 0.398, 16.238], [-2.34, 0.086, 16.242], [-5.79, -5.065, 16.333], [-2.693, -2.628, 16.354], [-8.186, -1.815, 16.388], [-7.831, 0.864, 16.343], [-3.055, -5.319, 16.409], [-5.454, -2.35, 16.424], [-7.474, 3.592, 16.46], [-8.474, -4.668, 16.509], [-1.139, -1.507, 18.385], [-6.201, 2.029, 18.37], [-3.446, 1.616, 18.41], [-4.655, -6.587, 18.353], [-9.366, -0.284, 18.407], [-6.614, -0.687, 18.4], [-3.864, -1.094, 18.375], [-9.765, -3.039, 18.402], [-7.011, -3.447, 18.402], [-4.268, -3.864, 18.43], [-7.788, 0.876, 20.413], [-5.061, 0.472, 20.438], [-2.29, 0.068, 20.398], [-7.409, 3.597, 20.411], [-8.197, -1.884, 20.406], [-5.438, -2.278, 20.436], [-2.678, -2.676, 20.409], [-8.605, -4.652, 20.437], [-5.83, -5.055, 20.42], [-3.09, -5.443, 20.434], [-6.642, -0.709, 22.422], [-3.883, -1.101, 22.425], [-1.103, -1.485, 22.448], [-6.232, 2.055, 22.446], [-7.037, -3.471, 22.44], [-4.294, -3.881, 22.481], [-9.367, -0.348, 22.423], [-3.494, 1.646, 22.451], [-4.636, -6.585, 22.431], [-9.782, -3.066, 22.48]]}}, {"contact_face": "(100)", "contact_strains_percent": [3.8, 3.8], "area_angstrom2": 77.2, "formula": "Al55As27Ga45P27", "electron_barrier_eV": 1.12, "hole_barrier_eV": 0.69, "interface_energy_J_per_m2": null, "k_mesh": [4, 4, 1], "largest_force_eV_per_angstrom": 0.08, "relaxation_settled": true, "thickest_mixed_layer_angstrom": 1.5, "contact_atoms": 55, "contact_atoms_over_3.6_angstrom_from_the_semiconductors": 30, "structure_from_the_learned_potential": {"lattice_angstrom": [[-7.861, 3.931, 0.0], [-3.93, -7.861, 0.0], [2.106, -0.711, 40.704]], "species": ["Al", "Al", "Al", "Al", "Al", "Al", "Al", "Al", "Al", "P", "As", "Al", "Al", "Al", "Al", "Al", "P", "P", "P", "P", "P", "Ga", "Ga", "Ga", "Ga", "Ga", "As", "As", "As", "As", "As", "Ga", "Ga", "Ga", "Ga", "Ga", "P", "P", "P", "P", "P", "Ga", "Ga", "Ga", "Ga", "Ga", "As", "As", "As", "As", "As", "Ga", "Ga", "Ga", "Ga", "Ga", "P", "P", "P", "P", "P", "Ga", "Ga", "Ga", "Ga", "Ga", "As", "As", "As", "As", "As", "Ga", "Ga", "Ga", "Ga", "Ga", "P", "P", "P", "P", "P", "Ga", "Ga", "Ga", "Ga", "Ga", "As", "As", "As", "As", "As", "Ga", "Ga", "Ga", "Ga", "Ga", "P", "P", "P", "P", "P", "Ga", "Ga", "Ga", "Ga", "Ga", "As", "As", "As", "As", "As", "Al", "Al", "Al", "Al", "Al", "P", "As", "Al", "Al", "Al", "Al", "Al", "Al", "Al", "Al", "Al", "Al", "Al", "Al", "Al", "Al", "Al", "Al", "Al", "Al", "Al", "Al", "Al", "Al", "Al", "Al", "Al", "Al", "Al", "Al", "Al", "Al", "Al", "Al", "Al", "Al", "Al", "Al"], "cartesian_positions_angstrom": [[-6.38, 2.44, -16.636], [-9.232, -2.952, -16.592], [-2.443, -3.142, -16.468], [-7.754, -0.257, -16.467], [-6.458, -4.025, -16.251], [-1.362, -0.228, -16.273], [-3.88, -5.614, -16.073], [-3.871, 1.419, -15.978], [-4.168, -1.278, -15.798], [-7.707, -2.106, -14.947], [-7.99, 1.787, -14.886], [-5.821, -5.901, -14.137], [-9.928, -1.959, -13.967], [-5.674, 1.96, -13.911], [-2.377, -1.958, -13.814], [-5.657, -1.966, -13.736], [-5.834, -4.02, -12.553], [-2.003, 0.067, -12.58], [-9.821, -3.923, -12.575], [-2.044, -3.959, -12.533], [-5.854, 0.041, -12.482], [-7.84, -3.914, -11.219], [-7.886, 0.018, -11.201], [-7.876, 3.905, -11.222], [-3.943, -3.992, -11.119], [-3.905, 0.038, -11.131], [-7.853, -1.957, -9.771], [-7.88, 1.967, -9.754], [-3.922, -1.973, -9.744], [-7.855, -5.856, -9.73], [-3.931, -5.954, -9.721], [-5.903, 1.971, -8.311], [-5.893, -1.954, -8.312], [-9.813, -1.982, -8.308], [-1.971, -1.972, -8.296], [-5.896, -5.896, -8.285], [-9.825, -3.936, -6.955], [-1.962, -3.942, -6.962], [-5.893, -3.922, -6.959], [-5.898, 0.004, -6.963], [-1.97, -0.006, -6.952], [-7.861, -3.931, -5.61], [-7.861, 0.0, -5.61], [-3.93, -3.931, -5.61], [-3.93, 0.0, -5.61], [0.0, 0.0, -5.61], [-7.861, -1.965, -4.171], [-7.861, 1.965, -4.171], [-3.93, -1.965, -4.171], [-3.93, 1.965, -4.171], [-3.93, -5.896, -4.171], [-9.826, -1.965, -2.731], [-1.965, -1.965, -2.731], [-5.896, -1.965, -2.731], [-5.896, 1.965, -2.731], [-5.896, -5.896, -2.731], [-9.826, -3.931, -1.39], [-1.965, -3.931, -1.39], [-5.896, -3.931, -1.39], [-5.896, 0.0, -1.39], [-1.965, 0.0, -1.39], [-7.861, -3.931, -0.048], [-7.861, 0.0, -0.048], [-3.93, -3.931, -0.048], [-3.93, 0.0, -0.048], [0.0, 0.0, -0.048], [-7.861, -1.965, 1.39], [-7.861, 1.965, 1.39], [-3.93, -1.965, 1.39], [-3.93, 1.965, 1.39], [-3.93, -5.896, 1.39], [-9.826, -1.965, 2.83], [-1.965, -1.965, 2.83], [-5.896, -1.965, 2.83], [-5.896, 1.965, 2.83], [-5.896, -5.896, 2.83], [-9.826, -3.931, 4.172], [-1.965, -3.931, 4.172], [-5.896, -3.931, 4.172], [-5.896, 0.0, 4.172], [-1.965, 0.0, 4.172], [-7.861, -3.931, 5.513], [-7.861, 0.0, 5.513], [-3.93, -3.931, 5.513], [-3.93, 0.0, 5.513], [0.0, 0.0, 5.513], [-7.852, -1.97, 6.954], [-7.864, 1.965, 6.95], [-3.93, -1.966, 6.957], [-3.936, 1.965, 6.956], [-3.937, -5.894, 6.951], [-9.826, -1.968, 8.371], [-1.963, -1.966, 8.388], [-5.906, 1.97, 8.386], [-5.902, -5.886, 8.388], [-5.888, -1.975, 8.398], [-9.818, -0.012, 9.724], [-9.843, -3.922, 9.733], [-5.898, 0.003, 9.733], [-1.958, 0.007, 9.732], [-5.898, -3.938, 9.761], [-3.902, -3.966, 11.082], [-7.893, -3.913, 11.083], [-3.923, 0.021, 11.06], [-7.86, -0.013, 11.075], [-3.938, -7.84, 11.096], [-3.935, -1.973, 12.471], [-7.875, -5.872, 12.526], [-7.876, 1.958, 12.521], [-7.907, -1.957, 12.563], [-3.906, -5.906, 12.605], [-5.891, -2.122, 13.926], [-1.993, -1.984, 13.947], [-5.924, -5.691, 14.008], [-5.931, 1.922, 13.986], [-9.816, -1.983, 14.134], [-5.91, -0.101, 15.248], [-2.049, 0.047, 15.415], [-8.776, -4.214, 15.61], [-2.604, -3.77, 15.774], [-6.118, -3.759, 16.012], [-4.172, -1.625, 16.28], [-4.448, -5.774, 16.4], [-4.233, 1.213, 16.643], [-7.537, 3.198, 16.409], [-7.889, 0.295, 16.61], [-9.583, -2.132, 16.857], [-7.562, -1.605, 18.582], [-6.255, 0.952, 18.666], [-8.946, -4.382, 18.4], [-5.099, -3.001, 18.455], [-3.673, -0.445, 18.675], [-6.285, -5.642, 18.496], [-2.508, -4.11, 18.513], [-1.06, -1.685, 18.552], [-3.738, -6.969, 18.642], [-5.625, -1.021, 20.507], [-4.267, 1.575, 20.579], [-7.014, -3.695, 20.376], [-3.036, -2.341, 20.568], [-1.732, 0.262, 20.531], [-4.346, -4.934, 20.427], [-8.343, 0.296, 20.478], [-6.981, 2.914, 20.446], [-9.616, -2.28, 20.384], [-3.594, -0.446, 22.584], [-6.165, -5.598, 22.4], [-5.009, -3.025, 22.317], [-1.033, -1.705, 22.44], [-3.708, -6.894, 22.455], [-2.424, -4.34, 22.549], [-6.356, 0.986, 22.315], [-9.095, -4.234, 22.348], [-7.637, -1.74, 22.314]]}, "structure_relaxed_in_r2scan": {"lattice_angstrom": [[-7.861, 3.931, 0.0], [-3.93, -7.861, 0.0], [1.978, -0.76, 40.639]], "species": ["Al", "Al", "Al", "Al", "Al", "Al", "Al", "Al", "Al", "P", "As", "Al", "Al", "Al", "Al", "Al", "P", "P", "P", "P", "P", "Ga", "Ga", "Ga", "Ga", "Ga", "As", "As", "As", "As", "As", "Ga", "Ga", "Ga", "Ga", "Ga", "P", "P", "P", "P", "P", "Ga", "Ga", "Ga", "Ga", "Ga", "As", "As", "As", "As", "As", "Ga", "Ga", "Ga", "Ga", "Ga", "P", "P", "P", "P", "P", "Ga", "Ga", "Ga", "Ga", "Ga", "As", "As", "As", "As", "As", "Ga", "Ga", "Ga", "Ga", "Ga", "P", "P", "P", "P", "P", "Ga", "Ga", "Ga", "Ga", "Ga", "As", "As", "As", "As", "As", "Ga", "Ga", "Ga", "Ga", "Ga", "P", "P", "P", "P", "P", "Ga", "Ga", "Ga", "Ga", "Ga", "As", "As", "As", "As", "As", "Al", "Al", "Al", "Al", "Al", "P", "As", "Al", "Al", "Al", "Al", "Al", "Al", "Al", "Al", "Al", "Al", "Al", "Al", "Al", "Al", "Al", "Al", "Al", "Al", "Al", "Al", "Al", "Al", "Al", "Al", "Al", "Al", "Al", "Al", "Al", "Al", "Al", "Al", "Al", "Al", "Al", "Al"], "cartesian_positions_angstrom": [[-6.293, 2.474, -16.529], [-9.168, -2.922, -16.52], [-2.306, -2.991, -16.432], [-7.676, -0.216, -16.414], [-6.397, -4.025, -16.189], [-1.175, -0.153, -16.276], [-3.785, -5.541, -16.051], [-3.834, 1.343, -16.007], [-4.4, -1.45, -15.95], [-7.71, -2.034, -14.88], [-8.025, 1.822, -14.852], [-5.813, -5.891, -14.148], [-9.926, -1.957, -13.918], [-5.666, 1.926, -13.897], [-2.462, -1.98, -13.839], [-5.66, -1.978, -13.685], [-5.853, -4.036, -12.528], [-2.044, 0.048, -12.611], [-9.827, -3.946, -12.576], [-2.074, -3.942, -12.513], [-5.87, 0.032, -12.456], [-7.855, -3.917, -11.214], [-7.908, 0.023, -11.206], [-7.903, 3.877, -11.256], [-3.962, -4.002, -11.106], [-3.913, 0.044, -11.127], [-7.865, -1.955, -9.768], [-7.89, 1.965, -9.748], [-3.933, -1.973, -9.738], [-7.862, -5.855, -9.715], [-3.943, -5.978, -9.729], [-5.911, 1.97, -8.308], [-5.902, -1.953, -8.31], [-9.824, -1.988, -8.311], [-1.981, -1.975, -8.292], [-5.898, -5.901, -8.282], [-9.827, -3.937, -6.95], [-1.966, -3.947, -6.96], [-5.894, -3.922, -6.957], [-5.9, 0.006, -6.958], [-1.971, -0.008, -6.948], [-7.861, -3.931, -5.61], [-7.861, 0.0, -5.61], [-3.93, -3.931, -5.61], [-3.93, 0.0, -5.61], [0.0, 0.0, -5.61], [-7.861, -1.965, -4.171], [-7.861, 1.965, -4.171], [-3.93, -1.965, -4.171], [-3.93, 1.965, -4.171], [-3.93, -5.896, -4.171], [-9.826, -1.965, -2.731], [-1.965, -1.965, -2.731], [-5.896, -1.965, -2.731], [-5.896, 1.965, -2.731], [-5.896, -5.896, -2.731], [-9.826, -3.931, -1.39], [-1.965, -3.931, -1.39], [-5.896, -3.931, -1.39], [-5.896, 0.0, -1.39], [-1.965, 0.0, -1.39], [-7.861, -3.931, -0.048], [-7.861, 0.0, -0.048], [-3.93, -3.931, -0.048], [-3.93, 0.0, -0.048], [0.0, 0.0, -0.048], [-7.861, -1.965, 1.39], [-7.861, 1.965, 1.39], [-3.93, -1.965, 1.39], [-3.93, 1.965, 1.39], [-3.93, -5.896, 1.39], [-9.826, -1.965, 2.83], [-1.965, -1.965, 2.83], [-5.896, -1.965, 2.83], [-5.896, 1.965, 2.83], [-5.896, -5.896, 2.83], [-9.826, -3.931, 4.172], [-1.965, -3.931, 4.172], [-5.896, -3.931, 4.172], [-5.896, 0.0, 4.172], [-1.965, 0.0, 4.172], [-7.861, -3.931, 5.513], [-7.861, 0.0, 5.513], [-3.93, -3.931, 5.513], [-3.93, 0.0, 5.513], [0.0, 0.0, 5.513], [-7.853, -1.969, 6.954], [-7.865, 1.966, 6.949], [-3.929, -1.966, 6.955], [-3.935, 1.966, 6.953], [-3.934, -5.894, 6.951], [-9.824, -1.972, 8.382], [-1.964, -1.967, 8.395], [-5.905, 1.965, 8.391], [-5.901, -5.89, 8.393], [-5.888, -1.977, 8.404], [-9.815, -0.011, 9.724], [-9.844, -3.931, 9.733], [-5.894, -0.0, 9.733], [-1.958, 0.007, 9.734], [-5.902, -3.941, 9.757], [-3.905, -3.964, 11.074], [-7.894, -3.924, 11.084], [-3.922, 0.018, 11.065], [-7.854, -0.011, 11.077], [-3.94, -7.85, 11.097], [-3.926, -1.976, 12.465], [-7.887, -5.877, 12.541], [-7.866, 1.954, 12.525], [-7.912, -1.964, 12.555], [-3.909, -5.905, 12.595], [-5.887, -2.078, 13.909], [-1.985, -2.043, 13.952], [-5.922, -5.764, 14.008], [-5.936, 1.935, 14.031], [-9.817, -1.981, 14.132], [-5.921, -0.099, 15.244], [-2.044, -0.015, 15.408], [-8.664, -4.2, 15.634], [-2.679, -3.79, 15.804], [-5.961, -3.758, 15.949], [-4.181, -1.568, 16.279], [-4.45, -5.85, 16.39], [-4.251, 1.231, 16.662], [-7.547, 3.141, 16.385], [-7.9, 0.299, 16.576], [-9.526, -2.099, 16.824], [-7.554, -1.589, 18.582], [-6.263, 0.963, 18.643], [-8.944, -4.364, 18.431], [-5.049, -2.972, 18.463], [-3.686, -0.424, 18.673], [-6.266, -5.634, 18.488], [-2.461, -4.11, 18.533], [-1.073, -1.686, 18.554], [-3.764, -6.995, 18.634], [-5.649, -1.001, 20.506], [-4.275, 1.586, 20.548], [-6.987, -3.677, 20.374], [-3.051, -2.307, 20.557], [-1.756, 0.288, 20.504], [-4.354, -4.927, 20.416], [-8.338, 0.314, 20.508], [-7.001, 2.9, 20.428], [-9.628, -2.293, 20.376], [-3.662, -0.417, 22.556], [-6.222, -5.594, 22.387], [-5.024, -3.028, 22.305], [-1.005, -1.619, 22.415], [-3.741, -6.863, 22.39], [-2.451, -4.31, 22.528], [-6.332, 1.003, 22.281], [-9.086, -4.25, 22.324], [-7.664, -1.714, 22.331]]}}], "notes_on_the_results": {"why_null": "Values of interface_energy_J_per_m2 and interface_energy_with_no_reservoir_J_per_m2 that aren't known to be sound are left out.", "notes": ["in cells 1, 2, 3 and 4 the two interfaces together are rich in the semiconductor's anions, as the search could choose among a face's endings and add atoms; a real contact with fewer to draw on could have another barrier", "in 2 of its 4 cells the two crystals have mixed, so the interface isn't abrupt: the barrier there is that of the mixed layer found, and not of the contact's own crystal and face, and the interface energy includes the heat of that reaction, as far as this thin cell and short search let it go", "the search could add or remove atoms at the chemical potentials given, as if from a reservoir", "along (001) this ordered alloy is a stack of pure planes, and the search tried only three of each face's four endings, so which parent compound's layer meets the contact, and a surplus of up to a plane, may come from that limit or from only a slight preference"]}, "run_times": ["structure search with the learned potential PET-MAD, 4 runs (96 to 157 atoms): 310 to 1,058 s each on 16 vCPUs (AMD EPYC, Intel Xeon).", "r²SCAN relaxation in our DFT code, 4 runs (96 to 157 atoms): 92 to 132 s each on 16 vCPUs (Intel Xeon).", "r²SCAN single point in our DFT code (126 atoms): 576 s on 16 vCPUs (Intel Xeon).", "r²SCAN single point in our DFT code, 3 runs (96 to 157 atoms): 129 to 373 s each on 16 vCPUs (AMD EPYC, Intel Xeon)."]}